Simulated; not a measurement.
{"formula": "BeS", "space_group": "P6_3mc", "property": "Seebeck coefficient against doping and temperature", "of": {"carriers": "holes"}, "method": {"name": "Boltzmann equation at a constant relaxation time, on HSE06's bands with spin–orbit coupling, as our own script fitted them to its levels and r²SCAN's", "program": "The DFT code and BoltzTraP2 26.3.1", "known_error": "In our only tests with gaps over 1 eV in r²SCAN, on three oxides and TiCoSb, whose gaps reach 2.2 eV, it fell short of all 14 measured coefficients, typically by a third."}, "notes": ["BoltzTraP2 interpolated the bands from 188 k-points that symmetry leaves distinct, and misses further points near the edges by about 1 meV.", "Each mass is that of one parabolic band with as many holes and the same conductivity or Seebeck coefficient.", "The values without an axis are for grains of all orientations side by side.", "While one sign of carrier conducts, the coefficient depends on how the relaxation time changes with energy, and not on its length. The second set of values has scattering in proportion to the density of states, which in doped crystals missed measurements by more, nearly always falling short, and sometimes had the wrong sign.", "Doping only moves the Fermi level in the static crystal's bands, which is crude at 10²¹ per cm³. Phonon drag and polarons are left out, and whether the crystal can be so doped or so heated isn't calculated.", "The remaining notes are on the crystal's structure and ground state.", "The gap in r²SCAN is typically 20 to 30% too narrow, by our tests."], "structure": {"cell": {"a": 3.434, "c": 5.661}, "sites": [["Be", "2b", "1/3", "2/3", 0], ["S", "2b", "1/3", "2/3", 0.374]], "relaxed_in": "r²SCAN", "starting_structure": "a calculated one from the Alexandria database"}, "values": {"net_doping_per_cm3": [1e+18, 1e+19, 1e+20, 1e+21], "seebeck_coefficient_microvolt_per_K": {"300 K": [508, 317, 156, 52], "600 K": [628, 431, 243, 98], "900 K": [694, 496, 302, 136]}, "seebeck_coefficient_with_scattering_by_density_of_states_microvolt_per_K": {"300 K": [409, 223, 97, 26], "600 K": [542, 347, 173, 56], "900 K": [613, 416, 229, 85]}, "seebeck_coefficient_by_axis_microvolt_per_K": {"a": {"300 K": [505, 314, 156, 48], "600 K": [626, 428, 240, 93], "900 K": [689, 491, 297, 132]}, "c": {"300 K": [518, 324, 154, 61], "600 K": [636, 439, 251, 109], "900 K": [706, 509, 315, 148]}}, "conductivity_over_relaxation_time_1e18_per_ohm_m_s": {"300 K": [0.03, 0.29, 2.8, 29], "600 K": [0.029, 0.29, 2.9, 29], "900 K": [0.029, 0.29, 2.9, 29]}, "conductivity_over_relaxation_time_by_axis_1e18_per_ohm_m_s": {"a": {"300 K": [0.033, 0.33, 3.1, 30], "600 K": [0.032, 0.32, 3.2, 30], "900 K": [0.031, 0.31, 3.1, 30]}, "c": {"300 K": [0.022, 0.22, 2.2, 25], "600 K": [0.023, 0.23, 2.3, 25], "900 K": [0.024, 0.24, 2.4, 26]}}, "fermi_level_below_the_valence_band_top_eV": {"300 K": [-0.08, -0.02, 0.07, 0.26], "600 K": [-0.23, -0.11, 0.03, 0.25], "900 K": [-0.4, -0.22, -0.03, 0.23]}, "conductivity_mass_in_electron_masses": {"300 K": [0.95, 0.97, 0.99, 0.99], "600 K": [0.98, 0.98, 0.98, 0.98], "900 K": [0.98, 0.98, 0.98, 0.99]}, "seebeck_mass_in_electron_masses": {"300 K": [1.1, 1.2, 1.4, 1.7], "600 K": [1.4, 1.4, 1.5, 1.8], "900 K": [1.6, 1.6, 1.6, 1.8]}, "highest_power_factor_over_relaxation_time_1e10_W_per_m_K2_s": {"300 K": 7.7, "600 K": 27, "900 K": 53}, "doping_at_that_power_factor_per_cm3": {"300 K": 1e+21, "600 K": 1e+21, "900 K": 1e+21}, "seebeck_coefficient_at_that_power_factor_microvolt_per_K": {"300 K": 52, "600 K": 98, "900 K": 136}, "with_a_coefficient_of_at_least_100_microvolt_per_K": {"highest_power_factor_over_relaxation_time_1e10_W_per_m_K2_s": {"300 K": 7.5, "600 K": 27}, "doping_at_that_power_factor_per_cm3": {"300 K": 2e+20, "600 K": 9e+20}, "seebeck_coefficient_at_that_power_factor_microvolt_per_K": {"300 K": 108, "600 K": 101}}, "gap_of_these_bands_eV": 4.62}, "ground_state": {"method": "r²SCAN", "program": "dft", "energy_above_hull_meV_per_atom": 8, "magnetic_order": "none"}, "notes_on_the_results": {"notes": ["The bands are r²SCAN's, corrected by a fit to HSE06's own levels at 69 k-points. Near the edges the fit misses a point that is left out of it by about 1 meV, on average.", "The bands have a gap of 4.62 eV, against a gap of 4.06 eV in r²SCAN with spin–orbit coupling.", "Within 0.3 eV of their top, the valence bands have maxima at Γ (one valley), at Γ (one valley, 0.05 eV lower) and at Γ (one valley, 0.22 eV lower).", "The highest power factor is sought among the dopings of 10¹⁷ to 10²¹ per cm³ that give the coefficient the carriers' own sign, and leave the Fermi level within 0.5 eV of the gap. At 300, 600 and 900 K it is still rising at one of those limits. At 300 and 600 K its coefficient is under 100 μV/K in size, so the carriers' own conduction of heat would leave a poor thermoelectric.", "The remaining notes are on the crystal's structure and ground state.", "The crystal lies 8 meV per atom above another structure of this formula, a measured one (COD 9008836) in space group F-43m."]}, "run_times": {"this_property": ["r²SCAN+SOC single point with band energies, 5 runs (4 atoms, 196 k-points): from 5 s (bands at 3 k-points) to 10 s (bands at 129 k-points) on 4 vCPUs (AMD EPYC), summing to 39 s.", "Gaussian-process model of a hybrid's correction to the bands, 3 runs: 1 s each on 4 vCPUs (Intel Xeon), summing to 3 s.", "HSE06+SOC single point with band energies, 2 runs (4 atoms, 144 k-points, light settings): 28 s (bands at 20 k-points) and 38 s (bands at 28 k-points) on 16 vCPUs (AMD EPYC).", "BoltzTraP2, band interpolation and Boltzmann transport (4 atoms, 14 bands, 188 irreducible k-points): 13 s on 4 vCPUs (Intel Xeon).", "BoltzTraP2, band interpolation and search for valleys (4 atoms, 14 bands, 188 irreducible k-points): 6 s on 4 vCPUs (Intel Xeon).", "Together these used 22 vCPU-minutes."]}}